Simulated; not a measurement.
{"formula": "C12H13Br2OP", "space_group": "Cc", "property": "effective masses", "method": {"name": "r²SCAN+rVV10 without spin–orbit coupling or phonons, as the bare bands' conductivity masses, averaged over each edge's carriers at 300 K", "program": "The DFT code and BoltzTraP2 26.3.1"}, "notes": ["A carrier's mass is the harmonic mean over directions.", "The distance to the next band is the least at one k-point, among the states within 0.1 eV of the edge.", "A density-of-states mass gives the effective density of states at 300 K, and can lie under the conductivity mass where a band isn't parabolic.", "Coordinates of k are in the reciprocal axes of the conventional cell.", "The remaining notes are on the crystal's structure and ground state.", "In a crystal of molecules, the gap in r²SCAN+rVV10 was typically 35 to 45% narrower than by G₀W₀ in our tests."], "values": {"electron_mass_mₑ": 6.6, "electron_masses_by_direction_mₑ": {"at 8° from the normal to the ab plane": 4.7, "at 8° from a": 7.0, "along b": 10}, "electron_density_of_states_mass_mₑ": 6.5, "effective_density_of_conduction_states_at_300_K_per_cm3": 4.2e+20, "conduction_bottom_at": "near k = (0, 0.13, 0)", "distance_to_the_next_conduction_band_eV": 0.0, "hole_mass_mₑ": 13, "hole_masses_by_direction_mₑ": {"at 6° from [10−1]": 5.7, "at 9° from [101]": 28, "along b": 36}, "hole_density_of_states_mass_mₑ": 9.9, "effective_density_of_valence_states_at_300_K_per_cm3": 7.8e+20, "valence_top_at": "near k = (0, 0.13, 0)", "distance_to_the_next_valence_band_eV": 0.0}, "structure": {"cell": {"a": 13.639, "b": 9.799, "c": 10.915, "beta": 119.9}, "sites": [["C", "4a", 0, 0.0353, 0], ["C", "4a", 0.0145, 0.1751, 0.9939], ["C", "4a", 0.1457, 0.3828, 0.6961], ["C", "4a", 0.1732, 0.1604, 0.8299], ["C", "4a", 0.1926, 0.2419, 0.7291], ["C", "4a", 0.2513, 0.2013, 0.6653], ["C", "4a", 0.2601, 0.3035, 0.5707], ["C", "4a", 0.3062, 0.0664, 0.6806], ["C", "4a", 0.3415, 0.4592, 0.2624], ["C", "4a", 0.3569, 0.3187, 0.2567], ["C", "4a", 0.4138, 0.4677, 0.8847], ["C", "4a", 0.4433, 0.2519, 0.3722], ["H", "4a", 0.0561, 0.0221, 0.594], ["H", "4a", 0.0832, 0.2283, 0.0819], ["H", "4a", 0.2023, 0.2178, 0.9279], ["H", "4a", 0.0825, 0.145, 0.7879], ["H", "4a", 0.1523, 0.4365, 0.7875], ["H", "4a", 0.214, 0.0609, 0.8526], ["H", "4a", 0.2905, -0.0045, 0.7457], ["H", "4a", 0.3004, 0.2629, 0.1615], ["H", "4a", 0.3412, 0.3051, 0.5739], ["H", "4a", 0.2747, 0.0206, 0.5762], ["H", "4a", 0.3977, 0.078, 0.7269], ["H", "4a", 0.4039, 0.3587, 0.891], ["H", "4a", 0.4581, 0.1439, 0.3681], ["P", "4a", 0.219, 0.4667, 0.6143], ["O", "4a", 0.1571, 0.4348, -0.0026], ["Br", "4a", 0.1503, 0.2573, 0.368], ["Br", "4a", 0.4792, 0.1191, 0.062]], "relaxed_in": "r²SCAN+rVV10", "starting_structure": "a measured one from the Crystallography Open Database"}, "ground_state": {"method": "r²SCAN+rVV10", "program": "dft", "energy_above_hull_meV_per_atom": 165, "magnetic_order": "none"}, "notes_on_the_results": {"on_the_method": {"known_error": "We have no test on crystals of molecules or on bands as narrow as its electrons' and holes', whose masses depend strongly on the functional, and whose real carriers often hop as small polarons."}}, "run_times": {"this_property": ["r²SCAN+rVV10 single point with band energies, 6 runs (58 atoms, 18 k-points): from 12 s (bands at 2 k-points) to 2.6 min (bands at 320 k-points) on 16 vCPUs, summing to 6.5 min.", "BoltzTraP2, band interpolation and Boltzmann transport (58 atoms, 9 bands, 286 irreducible k-points): 4 s on 4 vCPUs (AMD EPYC).", "Together these used 1.7 vCPU-hours."]}}